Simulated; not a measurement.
{"subject": "Segregation of Si to the coincidence interface of Ir(111) with Ti-terminated TiN(111)", "series": ["Guests at the coincidence interface of Ir(111) with Ti-terminated TiN(111), in which the guest changes", "Si at the interfaces of Ir (fcc), in which the other material or the faces that meet changes"], "method": "Plane-wave PAW r²SCAN, at a cutoff of 570 eV, with no spin–orbit coupling, zero-point energy or entropy. The periodic cell has 187 sites and one guest for every 1.02 nm² of the interface, 10.9 Å from its images. Its size is fixed, and its second interface, whose atoms are held, is 13.4 Å away across the Ir. The learned potential PET-MAD proposed forms at the interface from 72 starts. r²SCAN relaxed 11 of those forms, mostly the likeliest to be lowest. The perfect crystal, in a cell of 108 sites, was searched likewise. The starts had the guest both on sites and in holes, and an atom that it replaces goes to the perfect crystal. A guest beside a vacancy wasn't tried, and a large one may lie lower there. Nor was it tried on the sites of the TiN or inside that, where it may lie lower. Relaxations ran to 0.015 eV/Å, looser than the program's default, on 4 k-points with a Gaussian smearing of 0.25 eV. Each energy is a single point on 25 k-points, at a smearing of 0.15 eV, with a search for lower electronic states, extrapolated to no smearing. In those the program solves a few k-points and interpolates to the rest, which isn't its default, and the search's trials take a coarser mesh. The other cells' meshes are about as dense. The other methods are such single points on r²SCAN's lowest structures, scaled to their own volume of Ir: PBEsol (480 eV, lengths × 0.9959) and RPBE (480 eV, lengths × 1.011). Neighbours are an element's atoms up to 1.25 times as far as its nearest. A segregation energy is a form's energy less that of the guest's lowest form in the perfect crystal, so a negative one means that the interface binds it. Whether the guest would dissolve or precipitate isn't tested.", "known_errors": "In our tests on 6 cases at interfaces, twice the area moved the lowest segregation energy by 0.04 eV on average (8% of the mean size, and at most 0.11 eV), and the change in the work of separation by 0.07 eV on average (8% of the mean size, and at most 0.18 eV). Harder searches on other potentials found a form over 0.05 eV lower, in the bulk or at the interface, in none of 20 random cases, and on the faces in 4 of 20. None of those tests had a compound wire or SiO2. ", "lab_check": "Too few measurements could be compared to pass or fail our segregation energies at interfaces. Against the only one, a loosely measured enthalpy at Al's interface with Al₂O₃, r²SCAN bound the guest too weakly, by 57% of the measured size.", "clean_interface": {"method": "r²SCAN", "surface_cells_of_wire_and_partner": [16, 13], "angle_between_their_shortest_lattice_vectors_deg": 13.9, "wire_strain_percent": 0, "partner_principal_strains_percent": [0.8, 0.8], "wire_thickness_A": 13.4, "partner_thickness_A": 9.4, "wire_atoms_in_a_full_layer": 16, "wire_atoms_added_at_the_interface": 0, "wires_outer_layers": [{"atoms": 16, "spacing_from_the_partners_first_layer_A": 2.2}], "pairs_across_the_interface": {"Ir-N": {"shortest_A": 3.36}, "Ir-Ti": {"shortest_A": 2.41, "within_3.61_A": {"pairs_per_nm2": 46.9, "mean_A": 2.88}}}, "work_of_separation_J_m2": 5.85, "work_of_parting_one_layer_within_the_wire_J_m2": 3.65, "found_by": "learned potentials' searches over translations and the number of the wire's atoms, with the lowest forms relaxed in r²SCAN. The orientation and termination were chosen, and the interface was kept sharp."}, "in_the_perfect_crystal": [{"form": "in place of Ir", "r²SCAN": {"site_without_the_guest": {"neighbours": "12 Ir at a mean 2.72 Å", "Voronoi_volume_A3": 14.2}, "guest_to_neighbours_A": {"Ir": [2.7, 2.7, 2.7, 2.7, 2.7, 2.7, 2.7, 2.7, 2.7, 2.7, 2.7, 2.7]}, "guest_Voronoi_volume_A3": 13.9, "largest_move_of_the_host_A": 0.02, "guest_Bader_charge_e": 1.0, "guest_Hirshfeld_moment_muB": 0.0}, "PBEsol": {"guest_Hirshfeld_moment_muB": 0.0}, "RPBE": {"guest_Hirshfeld_moment_muB": 0.0}}], "at_the_interface": [{"form": "in place of Ir, 3.4 Å from the plane", "such_places_per_nm2": 2.93, "r²SCAN": {"site_without_the_guest": {"neighbours": "12 Ir at a mean 2.73 Å", "Voronoi_volume_A3": 14.3}, "guest_to_neighbours_A": {"Ir": [2.66, 2.67, 2.67, 2.69, 2.69, 2.7, 2.71, 2.71, 2.73, 2.75, 2.8, 2.82]}, "guest_Voronoi_volume_A3": 14.2, "largest_move_of_the_host_A": 0.04, "guest_Bader_charge_e": 0.89, "guest_Hirshfeld_moment_muB": 0.0, "segregation_energy_eV": -0.07}, "PBEsol": {"guest_Hirshfeld_moment_muB": 0.0}, "RPBE": {"guest_Hirshfeld_moment_muB": 0.0}}, {"form": "in place of Ir, 3.4 Å from the plane", "such_places_per_nm2": 2.93, "r²SCAN": {"site_without_the_guest": {"neighbours": "12 Ir at a mean 2.72 Å", "Voronoi_volume_A3": 14.3}, "guest_to_neighbours_A": {"Ir": [2.58, 2.6, 2.63, 2.65, 2.66, 2.67, 2.73, 2.76, 2.76, 2.81, 2.82, 2.92]}, "guest_Voronoi_volume_A3": 14.1, "largest_move_of_the_host_A": 0.14, "guest_Bader_charge_e": 0.94, "guest_Hirshfeld_moment_muB": 0.0, "segregation_energy_eV": -0.06}}, {"form": "in place of Ir, 3.4 Å from the plane (the tightest site)", "such_places_per_nm2": 0.98, "r²SCAN": {"site_without_the_guest": {"neighbours": "12 Ir at a mean 2.71 Å", "Voronoi_volume_A3": 14.0}, "guest_to_neighbours_A": {"Ir": [2.59, 2.6, 2.6, 2.68, 2.68, 2.69, 2.73, 2.73, 2.74, 2.76, 2.76, 2.77]}, "guest_Voronoi_volume_A3": 13.8, "largest_move_of_the_host_A": 0.07, "guest_Bader_charge_e": 0.95, "guest_Hirshfeld_moment_muB": 0.0, "segregation_energy_eV": -0.04}}, {"form": "in place of Ir, 3.4 Å from the plane", "such_places_per_nm2": 2.93, "r²SCAN": {"site_without_the_guest": {"neighbours": "12 Ir at a mean 2.73 Å", "Voronoi_volume_A3": 14.4}, "guest_to_neighbours_A": {"Ir": [2.64, 2.67, 2.68, 2.68, 2.7, 2.71, 2.71, 2.72, 2.75, 2.79, 2.8, 2.83]}, "guest_Voronoi_volume_A3": 14.3, "largest_move_of_the_host_A": 0.08, "guest_Bader_charge_e": 0.89, "guest_Hirshfeld_moment_muB": 0.0, "segregation_energy_eV": -0.01}}, {"form": "in place of Ir, 1.2 Å from the plane", "such_places_per_nm2": 2.93, "r²SCAN": {"site_without_the_guest": {"neighbours": "1 Ti at a mean 2.41 Å and 9 Ir at a mean 2.70 Å", "Voronoi_volume_A3": 14.5}, "guest_off_that_site_A": 0.31, "guest_to_neighbours_A": {"Ir": [2.42, 2.46, 2.48, 2.66, 2.68, 2.71, 2.74, 2.74, 2.8], "Ti": [2.57]}, "guest_Voronoi_volume_A3": 13.8, "largest_move_of_the_host_A": 0.12, "guest_Bader_charge_e": 0.79, "guest_Hirshfeld_moment_muB": 0.0, "segregation_energy_eV": -0.01}}, {"form": "in place of Ir, 3.4 Å from the plane", "such_places_per_nm2": 2.93, "r²SCAN": {"site_without_the_guest": {"neighbours": "12 Ir at a mean 2.72 Å", "Voronoi_volume_A3": 14.3}, "guest_to_neighbours_A": {"Ir": [2.59, 2.6, 2.63, 2.66, 2.68, 2.68, 2.74, 2.74, 2.77, 2.78, 2.78, 2.84]}, "guest_Voronoi_volume_A3": 14.0, "largest_move_of_the_host_A": 0.18, "guest_Bader_charge_e": 0.95, "guest_Hirshfeld_moment_muB": 0.0, "segregation_energy_eV": 0.0}}, {"form": "in place of Ir, 1.1 Å from the plane (the roomiest site)", "such_places_per_nm2": 2.93, "r²SCAN": {"site_without_the_guest": {"neighbours": "2 Ti at a mean 2.67 Å, 9 Ir at a mean 2.74 Å and 3 N at a mean 3.92 Å", "Voronoi_volume_A3": 14.8}, "guest_to_neighbours_A": {"Ir": [2.51, 2.51, 2.55, 2.58, 2.62, 2.75, 2.77, 2.78, 2.88], "Ti": [2.76, 3.01]}, "guest_Voronoi_volume_A3": 14.4, "largest_move_of_the_host_A": 0.2, "guest_Bader_charge_e": 0.68, "guest_Hirshfeld_moment_muB": 0.0, "segregation_energy_eV": 0.26}}], "lowest_form": {"segregation_energy_eV": {"r²SCAN": -0.07, "PBEsol": -0.08, "RPBE": -0.08}, "agreement": "The methods agree on the sign. In r²SCAN, PBEsol and RPBE the interface binds the guest. They span 0.01 eV, or 12% of the largest."}, "cohesion": {"method": "The cell is parted between its two materials by 13 Å of vacuum, with a dipole correction, and relaxed. The change in the work of separation is the guest's energy on the faces less that in its lowest form at the interface (Rice and Wang's measure), so a positive one strengthens it and a negative one embrittles it. This is ideal brittle parting, with no plasticity, and it matters only as far as the guest gathers there. r²SCAN relaxed 6 of the potential's forms on the faces. The two materials stay joined at the cell's second interface.", "lab_check": "This sort missed its lab check, of the sign of a guest's effect on adhesion. With the guest in the lowest form that counted on either face, r²SCAN (in some cases r²SCAN+rVV10) had the right sign in 12 of 13 cases where it lowers a measured adhesion, and in 6 of 11 where it raises one (3 of 11 before we found values on oxides' faces unsound, and stopped counting them). With the guest kept on the wire's face those were 9 of 13 and 9 of 11. Most of the measurements are loose, and a bare face can be far more reactive than a real one.", "doubts": ["Some of these results are doubtful; see the notes after them."], "with_the_guest_on_the_face_of_the_wire": {"form": "in place of Ir, in the outermost plane of the face of Ir", "r²SCAN": {"site_without_the_guest": {"neighbours": "9 Ir at a mean 2.71 Å"}, "guest_to_neighbours_A": {"Ir": [2.59, 2.6, 2.6, 2.73, 2.74, 2.74, 2.74, 2.74, 2.74]}, "largest_move_of_the_host_A": 0.03, "guest_Bader_charge_e": 0.71, "guest_Hirshfeld_moment_muB": 0.0, "change_in_work_function_eV": -0.06, "segregation_energy_eV": -0.95}, "PBEsol": {"guest_Hirshfeld_moment_muB": 0.0}, "RPBE": {"guest_Hirshfeld_moment_muB": 0.0}, "change_in_work_of_separation_eV_per_guest": {"r²SCAN": -0.88, "PBEsol": -0.88, "RPBE": -0.78}}, "with_the_guest_on_the_face_of_the_other_material": {"form": "added, 1.9 Å beyond the outermost plane of the face of TiN", "r²SCAN": {"guest_to_neighbours_A": {"Ti": [2.52, 2.52, 2.52], "N": [3.46, 3.46, 3.46]}, "largest_move_of_the_host_A": 0.03, "guest_Bader_charge_e": -1.17, "guest_Hirshfeld_moment_muB": 0.06, "change_in_work_function_eV": 0.16}, "PBEsol": {"guest_Hirshfeld_moment_muB": 0.01}, "RPBE": {"guest_Hirshfeld_moment_muB": 0.03}}, "notes_on_the_results": {"doubts": ["In r²SCAN, PBEsol and RPBE, on the faces, the cell without the guest is magnetic, and the guest can change its moments.", "The clean Ir parts more easily within itself, so this isn't where the joint would break, and its own atoms may also gain by staying on the other face."]}}, "structure": {"about": "The lowest form at the interface, relaxed in r²SCAN, in Å, from the guest outwards. The interface is normal to z.", "cell": [[10.875, 0.0, 0.0], [-5.437, 9.418, 0.0], [5.437, -3.139, 22.777]], "atoms": "Si 0.00 0.00 0.00; Ir 1.32 0.76 -2.19; Ir 2.67 -0.01 0.02; Ir 1.30 2.33 0.00; Ir -1.38 2.30 0.00; Ir -1.34 -2.33 -0.02; Ir -1.38 0.75 -2.20; Ir -1.30 -0.80 2.25; Ir -0.01 -1.58 -2.21; Ir -2.73 -0.02 0.01; Ir 1.38 -2.38 -0.03; Ir -0.02 1.55 2.33; Ir 1.40 -0.84 2.30; Ir -0.04 3.11 -2.20; Ir 0.04 -3.17 2.14; Ir 2.71 -1.59 -2.21; Ir 2.66 1.61 2.28; Ir -2.74 -1.59 -2.21; Ir -2.78 1.51 2.28; Ti 0.34 -0.11 4.46; Ir 4.00 2.35 -0.02; Ir -0.04 4.67 0.02; Ir 4.04 0.77 -2.21; Ir 2.67 3.12 -2.22; Ir -2.69 -3.07 2.27; Ir -0.03 1.54 -4.43; Ir -2.75 3.09 -2.22; Ir 1.33 -0.81 -4.43; Ir -1.44 3.85 2.29; Ir -1.38 -0.79 -4.43; Ir 4.06 -2.39 0.02; Ir -4.12 2.29 -0.02; Ir -1.39 -3.93 -2.23; Ir 1.34 -3.95 -2.23; Ir -4.11 0.75 -2.22; Ir 4.06 -0.84 2.33; Ir 1.32 3.97 2.30; Ir 2.73 -3.24 2.27; Ir -4.13 -0.78 2.34; Ti -1.65 2.05 4.47; Ti -2.58 -0.87 4.44; Ti 1.23 2.69 4.47; Ir 5.39 -0.02 0.02; Ir -2.74 4.64 -0.02; Ir 2.68 1.55 -4.44; Ti -0.56 -3.01 4.47; Ir -0.02 -3.16 -4.43; Ir -2.76 1.55 -4.44; Ti 2.46 -2.25 4.46; Ti 3.34 0.53 4.46; N -0.88 -1.35 5.63; N -0.02 1.55 5.67; N 2.05 -0.60 5.65; Ir -1.37 3.89 -4.43; Ir 1.33 3.90 -4.43; Ir 5.41 -1.59 -2.21; Ir 4.04 -0.81 -4.43; Ir -4.16 3.86 2.14; Ir 4.05 -3.95 -2.21; Ir -2.74 -3.14 -4.43; Ir 2.71 -3.17 -4.43; Ir -4.11 -0.80 -4.43; Ir -5.55 1.56 2.26; N -2.91 0.82 5.64; Ti -4.56 1.29 4.46; Ir 0.00 -0.02 -6.66; Ir -5.48 3.11 -2.22; N 1.20 -3.49 5.58; Ir 5.44 -3.14 2.31; N 2.90 2.24 5.64; Ti -1.27 0.33 6.83; Ti 4.19 3.34 4.47; Ti 1.76 -5.14 4.47; N -2.09 3.73 5.64; Ti 0.80 -1.83 6.81; Ti 1.65 1.07 6.83; Ir -1.37 -2.34 -6.62; Ir -4.10 3.89 -4.42; Ir 6.79 -2.35 0.02; Ir 1.38 -2.40 -6.63; Ir 1.32 2.35 -6.66; Ir -1.40 2.31 -6.66; Ir 2.70 -0.04 -6.66; Ir -5.47 4.70 -0.06; Ti 5.42 -1.60 4.48; Ir -2.76 -0.02 -6.66; Ir -5.49 1.54 -4.43; N -1.71 -4.31 5.59; N 4.14 -2.78 5.62; N 5.03 0.10 5.62; Ti -0.45 3.23 6.84; Ti -2.13 -2.57 6.83; Ir 5.42 -3.16 -4.44; Ti 4.61 -4.46 4.46; Ti 3.75 -1.10 6.84; Ti -3.36 2.51 6.82; N -4.99 3.01 5.58; N 0.40 -0.14 8.08; Ir 6.76 -3.94 -2.21; Ir -4.14 2.30 -6.62; Ir -0.02 4.70 -6.66; Ir 4.07 -2.39 -6.65; Ir -4.10 -2.35 -6.65; Ir -6.84 3.98 2.14; Ti -0.02 -4.74 6.78; Ti 4.59 1.78 6.83; Ti 2.90 -3.99 6.83; N -2.53 -0.88 8.07; N -1.69 2.02 8.08; Ir -2.72 4.65 -6.62; N -0.44 -3.05 8.04; Ir -5.49 -0.04 -6.65; N 1.23 2.75 8.09; N 2.48 -2.31 8.06; N 3.33 0.59 8.07; Ir -6.84 3.90 -4.42; Ir 0.07 -1.60 -8.91; Ir -1.35 0.74 -8.97; Ir 1.33 0.80 -8.97; N 7.08 -2.11 5.62; Ir 8.11 -4.69 -0.02; N -4.61 1.30 8.06; Ti -0.85 -1.36 9.31; Ir -2.69 -1.55 -8.93; Ti -0.02 1.54 9.35; Ir 2.72 -1.67 -8.93; Ir -0.05 3.10 -8.97; Ti 7.47 -3.83 4.46; Ti 2.08 -0.62 9.30; Ti 5.82 -3.29 6.84; Ti 6.68 -0.40 6.84; N 4.16 3.48 8.05; N 1.65 -5.21 8.05; Ir -5.46 4.70 -6.58; N 6.23 -5.01 5.65; Ti -2.95 0.80 9.30; Ir -6.87 2.33 -6.62; Ir -2.79 3.04 -8.91; N 5.42 -1.59 8.06; Ir -4.18 0.78 -8.93; Ti 1.22 -3.52 9.30; Ti 2.91 2.28 9.31; N 4.56 -4.49 8.07; Ir -1.37 5.41 -8.93; Ti 4.15 -2.79 9.29; Ti 5.01 0.10 9.29; Ir -5.46 -1.59 -8.96; N -1.24 0.30 10.55; N 0.84 -1.85 10.49; N 1.66 1.12 10.55; Ir -5.53 3.14 -8.79; Ti -5.03 2.99 9.30; N -2.10 -2.59 10.48; N -0.50 3.22 10.55; Ir -4.09 5.39 -8.79; N 3.75 -1.08 10.51; Ti -0.93 -1.35 -11.11; Ti -0.02 1.55 -11.13; Ir -6.88 0.78 -8.93; Ti 2.05 -0.58 -11.10; N -3.39 2.50 10.49; Ti 3.31 -5.70 9.31; N -0.02 -4.73 10.46; Ti -2.90 0.81 -11.10; Ir -8.19 4.73 -6.63; N 2.87 -4.01 10.48; N 4.60 1.82 10.48; N 7.50 -3.78 8.06; Ti 7.92 -5.47 6.82; Ti 7.08 -2.09 9.29; Ti -2.08 3.78 -11.11; Ti -3.84 -2.10 -11.11; Ti 0.78 4.40 -11.10; Ti 4.16 -2.74 -11.11; Ti 6.23 -4.97 9.30; Ir -6.76 5.52 -8.79; N 5.80 -3.29 10.51; N 6.69 -0.41 10.51; Ti -4.91 2.95 -11.11; Ir -8.22 3.20 -8.91; Ti -5.83 0.07 -11.11; Ti -4.23 6.03 -11.11; Ti 9.18 -4.26 9.30; Ti -7.94 2.21 -11.11; Ir -9.49 5.53 -8.93; Ti -7.24 5.08 -11.11; N 7.92 -5.43 10.49"}, "run_times": ["relaxations with the learned potential PET-MAD, which propose the guest's sites, 3 runs (108 to 187 atoms): 82 to 451 s each on 16 vCPUs (AMD EPYC, Intel Xeon).", "r²SCAN relaxation, 3 runs (108 to 109 atoms): 135 to 158 s each on 8 vCPUs (AMD EPYC).", "r²SCAN single point, with a search for lower electronic states, in the DFT code, 2 runs (108 atoms): 302 s each on 16 vCPUs (AMD EPYC).", "PBEsol stresses of the perfect crystal, for its lattice, in the DFT code (1 atoms): 5 s on 16 vCPUs (AMD EPYC).", "PBEsol single point, with a search for lower electronic states, in the DFT code, 7 runs (108 to 187 atoms): 21 to 77 s each on one H200.", "RPBE stresses of the perfect crystal, for its lattice, in the DFT code (1 atoms): 5 s on 16 vCPUs (AMD EPYC).", "RPBE single point, with a search for lower electronic states, in the DFT code, 7 runs (108 to 187 atoms): 22 to 76 s each on one H200.", "r²SCAN relaxation, 11 runs (187 to 188 atoms): 12 to 57 s each on one H200.", "r²SCAN relaxation, 9 runs (187 to 188 atoms): 294 to 563 s each on 16 vCPUs (AMD EPYC, Intel Xeon).", "r²SCAN single point, with a search for lower electronic states, in the DFT code, 11 runs (187 to 188 atoms): 83 to 139 s each on one H200.", "r²SCAN relaxation, 2 runs (188 atoms): 1,882 to 2,108 s each on 32 vCPUs (Intel Xeon).", "r²SCAN single point, with a search for lower electronic states, in the DFT code (187 atoms): 178 s on one H100.", "r²SCAN single point, with a search for lower electronic states, in the DFT code (188 atoms): 7,827 s on 60 vCPUs (Intel Xeon).", "PBEsol single point, with a search for lower electronic states, in the DFT code (188 atoms): 125 s on one H100.", "RPBE single point, with a search for lower electronic states, in the DFT code (188 atoms): 7,631 s on 32 vCPUs (AMD EPYC 9755)."]}